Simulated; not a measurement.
{"material": "amorphous Hf₅₀La₅₀ oxide", "family": "amorphous high-κ oxides", "design": {"base": "Hf", "second": "La", "second_percent": 50, "third": null, "third_percent": 0, "fourth": null, "fourth_percent": 0, "nitrogen": 0}, "nominal_atomic_percent": {"Hf": 18.18, "La": 18.18, "O": 63.64}, "method": "One cell of this glass, which learned potentials quenched from the melt and DFT then relaxed. One cell's values scatter about the glass's. Springs kept the hot anions from pairing. So fast a quench leaves more disorder than a real glass has, and the composition may really crystallise or unmix. VASP then calculated the cells in r²SCAN+rVV10 at one k-point, without spin. A learned potential proposes how the ions follow a strain or a field, and directions in which it slides are pinned. That can leave one cell's modulus a fifth too high. The moduli are Voigt's averages, an upper bound. Neighbours are counted within 1.32 times the cation's usual distance to its three nearest anions, and their means are over the cations. The mean bond length averages each kind of bond's median. The formation energy is from the elements' crystals and molecules, with no correction. The electrons' responses are plain r²SCAN's. The spectrum is of independent electrons on a finer mesh, with the empty bands raised by HSE06's shift. Tauc's line is fitted where α is 30,000 to 200,000 per cm, and no gap is given where it ends well below the cells' lowest transitions. The index is at 633 nm, from ε∞ in a finite field, with that spectrum's dispersion.", "check_against_measurements": {"summary": "Against measurements on dense films and bulk glasses of oxides and oxynitrides, this method's mean error, and its root-mean-square error in a change, were: density 1% low and 5% (45 cases); Young's modulus 18% low and 21% (29 cases); index 1% high and 3% (34 cases); dielectric constant κ 3% low and 37% (76 cases); Tauc gap 13% low and 23% (31 cases, and 1 with no value). Over amorphous materials of all sorts, they were 1% high and 2% for 50 bond lengths, and 1% high and 13% for 53 coordination numbers. No formation energy or thermal conductivity was compared.", "properties": {"density": {"bar": "met", "least_change_taken_as_resolved": "12%"}, "Young's modulus": {"bar": "missed, with an error in a change of 21% (23% among films), against a bar of 11% and 64% for predicting no change", "least_change_taken_as_resolved": "26%"}, "refractive index": {"bar": "missed, with an error in a change of 4.1% among films, against a bar of 3.5% and 19% for predicting no change", "least_change_taken_as_resolved": "7%"}, "dielectric constant κ": {"bar": "missed, with an error in a change of 37% (45% among films), against a bar of 15% and 90% for predicting no change", "least_change_taken_as_resolved": "57%"}, "Tauc gap": {"bar": "missed, with an error in a change of 23%, against a bar of 9% and 39% for predicting no change", "least_change_taken_as_resolved": "26%"}, "mean bond length": {"bar": "missed, with an error in a change of 2.7% among films, against a bar of 2% and 22% for predicting no change", "least_change_taken_as_resolved": "4%"}, "mean coordination number": {"bar": "missed, with an error in a change of 13% (15% among films), against a bar of 10% and 69% for predicting no change", "least_change_taken_as_resolved": "17%"}}}, "known_limit": "In the comparison with measurements, five of nine films with much La or Zr had a calculated κ of 1.6 to 1.8 times the measured one, though two of LaLuO₃ had a third too little. So a rise in κ that comes from adding either may not be real.", "atoms_in_the_cell": {"Hf": 18, "La": 18, "O": 63}, "density_g_per_cm3": 7.826, "youngs_modulus_gpa": 115.103, "mean_coordination": 6.639, "mean_bond_length_angstrom": 2.313, "formation_energy_ev_per_atom": -3.746, "static_dielectric_constant": 24.388, "refractive_index": 2.083, "tauc_gap_ev": 5.278, "bulk_modulus_gpa": 108.352, "shear_modulus_gpa": 43.503, "electronic_dielectric_constant": 4.213, "hse06_gap_between_levels_at_gamma_ev": 4.931, "failures": [], "structure_from_the_learned_potential": {"cubic_cell_side_angstrom": 11.302, "positions_angstrom": {"Hf": [[0.493, 0.439, 1.846], [1.912, 3.589, 8.464], [1.749, 9.511, 4.867], [2.788, 1.334, 3.891], [7.174, 8.272, 7.987], [9.236, 9.855, 10.103], [5.684, 10.049, 10.285], [1.332, 9.549, 10.164], [3.376, 9.526, 1.384], [8.085, 4.947, 8.234], [8.51, 5.414, 0.733], [5.492, 6.75, 0.069], [6.501, 1.754, 4.626], [7.276, 8.682, 2.096], [6.354, 3.72, 1.838], [4.328, 7.02, 3.267], [4.884, 4.033, 10.021], [3.78, 4.186, 3.564]], "La": [[3.628, 1.168, 0.071], [10.175, 2.706, 10.316], [10.151, 3.245, 6.443], [7.535, 1.125, 8.012], [10.833, 6.522, 9.871], [9.962, 3.074, 2.802], [1.864, 4.398, 0.716], [5.836, 9.693, 5.082], [4.093, 0.392, 7.108], [5.359, 4.46, 6.562], [7.638, 0.669, 1.12], [3.3, 8.127, 7.749], [0.621, 0.372, 7.468], [1.176, 5.713, 5.048], [9.366, 11.046, 4.624], [10.599, 8.156, 6.991], [8.622, 6.264, 4.628], [11.172, 7.97, 2.14]], "O": [[6.34, 3.782, 8.693], [5.246, 0.455, 9.348], [7.335, 10.404, 3.111], [0.788, 4.568, 9.991], [5.691, 3.691, 4.057], [1.045, 4.424, 6.871], [4.997, 5.413, 2.155], [7.201, 0.101, 5.744], [1.799, 8.538, 0.709], [6.173, 7.736, 3.706], [10.929, 10.107, 8.96], [0.167, 2.41, 8.483], [8.149, 8.424, 6.228], [0.793, 1.627, 3.456], [5.486, 9.251, 7.442], [1.191, 0.008, 11.252], [4.042, 5.919, 4.911], [3.597, 9.448, 5.76], [8.988, 8.093, 9.015], [3.556, 9.696, 10.605], [6.457, 4.964, 11.258], [7.9, 4.538, 6.214], [2.629, 1.813, 7.836], [8.315, 3.209, 0.906], [9.846, 5.866, 7.6], [4.925, 8.129, 1.46], [2.341, 10.173, 8.354], [7.925, 4.932, 2.651], [11.258, 9.978, 5.796], [5.426, 2.69, 0.221], [8.938, 8.052, 2.814], [6.425, 1.874, 2.565], [10.479, 5.774, 1.046], [5.819, 2.179, 6.516], [2.118, 0.175, 5.392], [9.005, 5.032, 10.114], [5.223, 10.799, 0.822], [5.751, 8.023, 9.867], [4.717, 0.641, 4.492], [10.752, 7.243, 4.647], [7.594, 9.732, 0.274], [2.972, 3.071, 4.938], [1.272, 7.789, 9.061], [10.463, 4.546, 4.464], [7.433, 10.146, 8.995], [8.991, 0.606, 10.296], [9.732, 0.904, 6.648], [3.75, 4.558, 8.245], [2.748, 0.028, 2.188], [3.935, 5.677, 10.798], [9.819, 0.57, 2.14], [6.627, 6.353, 7.837], [10.606, 8.823, 11.24], [2.409, 5.607, 2.851], [8.567, 2.029, 4.37], [7.45, 7.112, 0.741], [3.283, 2.8, 2.214], [0.527, 10.032, 3.097], [2.98, 8.543, 3.265], [0.314, 2.549, 0.99], [1.611, 7.842, 6.103], [8.826, 3.021, 8.343], [3.027, 3.114, 10.353]]}}, "structure_relaxed_by_dft": {"cubic_cell_side_angstrom": 11.256, "positions_angstrom": {"Hf": [[0.508, 0.461, 1.814], [1.907, 3.573, 8.427], [1.763, 9.457, 4.839], [2.803, 1.324, 3.872], [7.129, 8.219, 8.008], [9.211, 9.808, 10.081], [5.657, 9.988, 10.199], [1.36, 9.47, 10.09], [3.363, 9.5, 1.361], [8.027, 4.934, 8.182], [8.455, 5.386, 0.732], [5.442, 6.722, 0.149], [6.47, 1.725, 4.592], [7.244, 8.676, 2.101], [6.292, 3.714, 1.857], [4.311, 7.048, 3.313], [4.854, 4.05, 9.982], [3.736, 4.192, 3.553]], "La": [[3.607, 1.156, 11.251], [10.132, 2.715, 10.272], [10.11, 3.253, 6.405], [7.52, 1.123, 7.964], [10.776, 6.5, 9.853], [9.929, 3.07, 2.775], [1.857, 4.413, 0.705], [5.91, 9.623, 5.132], [4.089, 0.348, 7.081], [5.307, 4.423, 6.519], [7.584, 0.692, 1.087], [3.312, 8.002, 7.713], [0.62, 0.362, 7.436], [1.159, 5.707, 5.031], [9.379, 10.994, 4.543], [10.562, 8.142, 6.976], [8.577, 6.26, 4.62], [11.163, 7.918, 2.148]], "O": [[6.307, 3.768, 8.661], [5.237, 0.484, 9.334], [7.293, 10.401, 3.118], [0.769, 4.552, 9.926], [5.657, 3.677, 4.025], [1.045, 4.374, 6.813], [4.958, 5.451, 2.172], [7.208, 0.122, 5.747], [1.821, 8.455, 0.669], [6.183, 7.706, 3.73], [10.88, 10.018, 8.882], [0.174, 2.395, 8.451], [8.05, 8.407, 6.221], [0.787, 1.608, 3.477], [5.428, 9.273, 7.565], [1.213, 11.225, 11.183], [4.0, 5.913, 4.924], [3.661, 9.279, 5.664], [8.922, 8.03, 9.019], [3.547, 9.616, 10.52], [6.414, 4.957, 11.223], [7.827, 4.502, 6.168], [2.65, 1.79, 7.849], [8.279, 3.203, 0.891], [9.779, 5.849, 7.514], [4.926, 8.148, 1.521], [2.344, 10.094, 8.284], [7.875, 4.918, 2.65], [11.224, 9.943, 5.763], [5.377, 2.707, 0.231], [8.932, 8.092, 2.806], [6.365, 1.861, 2.542], [10.442, 5.714, 1.03], [5.779, 2.151, 6.482], [2.16, 0.136, 5.383], [8.924, 5.035, 10.056], [5.177, 10.745, 0.787], [5.763, 7.943, 9.865], [4.709, 0.599, 4.463], [10.715, 7.262, 4.62], [7.57, 9.696, 0.273], [2.994, 3.049, 4.945], [1.286, 7.705, 9.013], [10.41, 4.563, 4.425], [7.434, 10.112, 8.96], [8.982, 0.61, 10.252], [9.721, 0.923, 6.588], [3.713, 4.628, 8.22], [2.731, 0.046, 2.167], [3.876, 5.667, 10.811], [9.782, 0.564, 2.088], [6.543, 6.323, 7.763], [10.582, 8.755, 11.186], [2.343, 5.574, 2.843], [8.53, 2.021, 4.301], [7.405, 7.083, 0.791], [3.272, 2.798, 2.213], [0.511, 10.002, 3.086], [2.891, 8.507, 3.209], [0.359, 2.51, 0.983], [1.602, 7.804, 6.094], [8.789, 3.029, 8.307], [3.006, 3.124, 10.287]]}}, "run_times": ["melt and quench on the learned potential PET-MAD-S 1.6, 6 runs (99 atoms): 11,687 to 22,250 s each on 4 vCPUs (AMD EPYC).", "r²SCAN+rVV10 relaxation in VASP, 6 runs (99 atoms): 528 to 6,086 s each on 16 vCPUs (AMD EPYC, Intel Xeon).", "r²SCAN response to a field in VASP, 4 runs (99 atoms): 1,940 to 4,527 s each on 16 vCPUs (AMD EPYC, Intel Xeon).", "r²SCAN+rVV10 force constants in VASP, 4 runs (99 atoms): 1,030 to 1,768 s each on 16 vCPUs (AMD EPYC, Intel Xeon).", "r²SCAN+rVV10 elastic constants in VASP, 6 runs (99 atoms): 1,671 to 4,473 s each on 16 vCPUs (AMD EPYC, Intel Xeon).", "HSE06 levels in VASP, 4 runs (99 atoms): 299 to 805 s each on 16 vCPUs (AMD EPYC, Intel Xeon).", "r²SCAN optical spectrum in VASP, 4 runs (99 atoms): 818 to 1,587 s each on 16 vCPUs (AMD EPYC, Intel Xeon)."]}